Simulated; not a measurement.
{"material": "Ge/Al₀.₈₁₂₅Ga₀.₁₈₇₅As on GaAs(110)", "family": "junctions between semiconductors of different families", "design": {"substrate": "GaAs", "face": "110", "first": "Ge", "second": "Al0.8125Ga0.1875As"}, "junction": "Ge/Al₀.₈₁₂₅Ga₀.₁₈₇₅As on GaAs(110)", "substrate": "GaAs", "face": "110", "method": "VASP. Each layer is strained to the substrate's lattice and relaxed in r²SCAN+rVV10. Its band edges are HSE06's, plus the shift that spin–orbit coupling gives the valence edge in r²SCAN. A superlattice of the two, relaxed in r²SCAN, lines them up. An alloy's conduction edge is the centre of its lowest unfolded valley. Its valence edge comes from the centre of its cell's three top levels, split again by the standard three-band formula, with its parents' calculated splitting under this strain and the cell's own strength of spin–orbit coupling.", "check_against_measurements": {"summary": "Against 14 measured junctions between families, the barrier for holes missed by 0.38 eV on average and by up to 0.75. Ten have germanium or its tin alloy as one side, six of them from one laboratory, and all ten steps came out too large in size. Only two join a III–V to a II–VI, and both came out about 0.2 eV too small. The other two, with silicon and copper chloride, came out 0.6 eV too small, and silicon-rich layers were left out of these rules after that was seen. Ten were measured on (001), where the offset depends on the interface's make-up, and all were calculated on (110). Barriers for electrons missed by 0.34 on average, their changes were no better than predicting none, and the gaps weren't scored.", "properties": {"barrier for holes": {"bar": "missed, with values 0.38 eV off on average against a bar of 0.34, though its error in a change is 0.17 where predicting no change has 0.49", "least_change_taken_as_resolved": "0.65 eV"}}, "failed": {"barrier for electrons": "an error in a change of 0.34 eV, against a bar of 0.17 and 0.33 for predicting no change"}}, "limits": "The atoms are at rest and the interfaces abrupt. Each layer is taken as coherent and uniform, whether or not it could be grown so. This method's gaps are mostly too small, by up to about 0.3 eV in cubic III–V compounds, 0.5 in cubic II–VI ones and 0.9 in ZnO, so it can close a narrow gap that is really open. Real interfaces between families mix and dope each other, which is left out. Against the centre of the top levels in cells of 256 atoms, in r²SCAN without spin–orbit coupling, an alloy's valence edge was mostly within 0.04 eV, but up to 0.12 too low in alloys of very unlike anions, whose highest, partly localised level lay up to 0.18 above it. The small cell also mixes the valleys, so the conduction edge can lie 0.3 eV above the cell's lowest level, and is then uncertain by about 0.1.", "definition": "A barrier is the step in energy that a carrier meets in passing from the first layer into the second, as the mean of the superlattice's two interfaces. For electrons it is the second layer's conduction edge less the first's, and for holes the first layer's valence edge less the second's.", "barriers_eV": {"HSE06": {"electrons": 0.118, "holes": 1.131}, "HSE06 with spin–orbit coupling": {"electrons": 0.118, "holes": 1.132}}, "alignment_as_calculated": "of type I, with both carriers in the first layer, though its smaller barrier is near enough to zero for the method's error to change the type", "first_layer": {"material": "Ge", "cell": "four atoms", "unstrained_a_by_Vegards_law_A": 5.65, "mean_strain_in_plane_percent": 0.02, "strain_along_growth_axis_percent": 0.04, "mean_tensile_stress_in_plane_GPa": -0.0, "mean_bond_lengths_A": {"Ge–Ge": 2.447}, "band_gap_eV": {"HSE06": 0.806, "HSE06 with spin–orbit coupling": 0.711}, "HSE06_valleys_above_conduction_edge_eV": {"L": [0.0, 0.0, -0.0, -0.0], "Γ": [0.08], "Δ": [0.24, 0.24, 0.24], "X": [0.44, 0.44, 0.44]}, "r2SCAN_splitting_of_top_two_valence_bands_eV": 0.002, "structure_before_relaxing": {"cell_A": [[3.996, 0.0, 0.0], [0.0, 5.651, 0.0], [0.0, 0.0, 3.995]], "symbols": ["Ge", "Ge", "Ge", "Ge"], "positions_A": [[0.0, 0.0, 0.999], [0.0, 1.413, 2.996], [1.998, 2.826, 2.996], [1.998, 4.238, 0.999]]}, "structure_after_relaxing": {"cell_A": [[3.996, 0.0, 0.0], [0.0, 5.651, 0.0], [0.0, 0.0, 3.997]], "symbols": ["Ge", "Ge", "Ge", "Ge"], "positions_A": [[0.0, 0.0, 0.999], [-0.0, 1.413, 2.998], [1.998, 2.826, 2.998], [1.998, 4.238, 0.999]]}}, "second_layer": {"material": "Al0.8125Ga0.1875As", "cell": "one special quasirandom structure of 32 atoms", "unstrained_a_by_Vegards_law_A": 5.663, "mean_strain_in_plane_percent": -0.21, "strain_along_growth_axis_percent": 0.15, "mean_tensile_stress_in_plane_GPa": -0.4, "mean_bond_lengths_A": {"Al–As": 2.449, "Ga–As": 2.452}, "band_gap_eV": {"HSE06": 2.056, "HSE06 with spin–orbit coupling": 1.961}, "HSE06_valleys_above_conduction_edge_eV": {"X": [0.02, 0.01, 0.0], "Δ": [0.13, 0.13, 0.12], "Γ": [0.53], "L": [0.62, 0.62, 0.58, 0.58]}, "splitting_of_top_two_valence_bands_from_its_parents_under_this_strain_eV": 0.018, "small_cells_own_highest_level_above_the_valence_edge_eV": -0.001, "structure_before_relaxing": {"cell_A": [[7.992, 0.0, 0.0], [0.0, 11.302, 0.0], [0.0, 0.0, 8.019]], "symbols": ["Al", "As", "Al", "As", "Al", "As", "Al", "As", "Al", "As", "Al", "As", "Al", "As", "Al", "As", "Al", "As", "Al", "As", "Ga", "As", "Ga", "As", "Al", "As", "Al", "As", "Ga", "As", "Al", "As"], "positions_A": [[0.0, 0.0, 1.002], [0.0, 1.413, 3.007], [1.998, 2.826, 3.007], [1.998, 4.238, 1.002], [0.0, 0.0, 5.012], [0.0, 1.413, 7.017], [1.998, 2.826, 7.017], [1.998, 4.238, 5.012], [0.0, 5.651, 1.002], [0.0, 7.064, 3.007], [1.998, 8.476, 3.007], [1.998, 9.889, 1.002], [0.0, 5.651, 5.012], [0.0, 7.064, 7.017], [1.998, 8.476, 7.017], [1.998, 9.889, 5.012], [3.996, 0.0, 1.002], [3.996, 1.413, 3.007], [5.994, 2.826, 3.007], [5.994, 4.238, 1.002], [3.996, 0.0, 5.012], [3.996, 1.413, 7.017], [5.994, 2.826, 7.017], [5.994, 4.238, 5.012], [3.996, 5.651, 1.002], [3.996, 7.064, 3.007], [5.994, 8.476, 3.007], [5.994, 9.889, 1.002], [3.996, 5.651, 5.012], [3.996, 7.064, 7.017], [5.994, 8.476, 7.017], [5.994, 9.889, 5.012]]}, "structure_after_relaxing": {"cell_A": [[7.992, 0.0, 0.0], [0.0, 11.302, 0.0], [0.0, 0.0, 8.021]], "symbols": ["Al", "As", "Al", "As", "Al", "As", "Al", "As", "Al", "As", "Al", "As", "Al", "As", "Al", "As", "Al", "As", "Al", "As", "Ga", "As", "Ga", "As", "Al", "As", "Al", "As", "Ga", "As", "Al", "As"], "positions_A": [[-0.001, 0.002, 1.003], [0.0, 1.413, 3.008], [1.999, 2.827, 3.008], [1.999, 4.236, 1.003], [-0.002, 0.005, 5.012], [0.002, 1.412, 7.017], [1.998, 2.83, 7.017], [1.995, 4.237, 5.012], [0.001, 5.651, 1.001], [-0.001, 7.063, 3.008], [1.999, 8.478, 3.009], [1.999, 9.888, 1.002], [0.001, 5.655, 5.015], [0.0, 7.065, 7.018], [1.999, 8.478, 7.017], [1.995, 9.888, 5.014], [3.998, -0.001, 1.004], [3.995, 1.412, 3.005], [5.993, 2.823, 3.008], [5.993, 4.237, 1.005], [3.997, 0.002, 5.013], [3.993, 1.411, 7.02], [5.992, 2.826, 7.016], [5.997, 4.237, 5.01], [3.995, 5.649, 1.001], [3.997, 7.062, 3.005], [5.993, 8.478, 3.009], [5.994, 9.886, 1.003], [3.996, 5.651, 5.014], [3.996, 7.064, 7.02], [5.993, 8.478, 7.017], [5.996, 9.887, 5.013]]}}, "superlattice_before_relaxing": {"cell_A": [[7.992, 0.0, 0.0], [0.0, 11.302, 0.0], [0.0, 0.0, 32.029]], "symbols": ["Ge", "Ge", "Ge", "Ge", "Ge", "Ge", "Ge", "Ge", "Ge", "Ge", "Ge", "Ge", "Ge", "Ge", "Ge", "Ge", "Ge", "Ge", "Ge", "Ge", "Ge", "Ge", "Ge", "Ge", "Ge", "Ge", "Ge", "Ge", "Ge", "Ge", "Ge", "Ge", "Ge", "Ge", "Ge", "Ge", "Ge", "Ge", "Ge", "Ge", "Ge", "Ge", "Ge", "Ge", "Ge", "Ge", "Ge", "Ge", "Ge", "Ge", "Ge", "Ge", "Ge", "Ge", "Ge", "Ge", "Ge", "Ge", "Ge", "Ge", "Ge", "Ge", "Ge", "Ge", "Al", "As", "Al", "As", "Al", "As", "Al", "As", "Al", "As", "Al", "As", "Al", "As", "Al", "As", "Al", "As", "Al", "As", "Ga", "As", "Ga", "As", "Al", "As", "Al", "As", "Ga", "As", "Al", "As", "Al", "As", "Al", "As", "Al", "As", "Al", "As", "Al", "As", "Al", "As", "Al", "As", "Al", "As", "Al", "As", "Al", "As", "Ga", "As", "Ga", "As", "Al", "As", "Al", "As", "Ga", "As", "Al", "As"], "positions_A": [[0.0, 0.0, 0.999], [0.0, 1.413, 2.998], [1.998, 2.826, 2.998], [1.998, 4.238, 0.999], [0.0, 0.0, 4.996], [0.0, 1.413, 6.994], [1.998, 2.826, 6.994], [1.998, 4.238, 4.996], [0.0, 0.0, 8.993], [0.0, 1.413, 10.991], [1.998, 2.826, 10.991], [1.998, 4.238, 8.993], [0.0, 0.0, 12.99], [0.0, 1.413, 14.988], [1.998, 2.826, 14.988], [1.998, 4.238, 12.99], [0.0, 5.651, 0.999], [0.0, 7.064, 2.998], [1.998, 8.477, 2.998], [1.998, 9.889, 0.999], [0.0, 5.651, 4.996], [0.0, 7.064, 6.994], [1.998, 8.477, 6.994], [1.998, 9.889, 4.996], [0.0, 5.651, 8.993], [0.0, 7.064, 10.991], [1.998, 8.477, 10.991], [1.998, 9.889, 8.993], [0.0, 5.651, 12.99], [0.0, 7.064, 14.988], [1.998, 8.477, 14.988], [1.998, 9.889, 12.99], [3.996, 0.0, 0.999], [3.996, 1.413, 2.998], [5.994, 2.826, 2.998], [5.994, 4.238, 0.999], [3.996, 0.0, 4.996], [3.996, 1.413, 6.994], [5.994, 2.826, 6.994], [5.994, 4.238, 4.996], [3.996, 0.0, 8.993], [3.996, 1.413, 10.991], [5.994, 2.826, 10.991], [5.994, 4.238, 8.993], [3.996, 0.0, 12.99], [3.996, 1.413, 14.988], [5.994, 2.826, 14.988], [5.994, 4.238, 12.99], [3.996, 5.651, 0.999], [3.996, 7.064, 2.998], [5.994, 8.477, 2.998], [5.994, 9.889, 0.999], [3.996, 5.651, 4.996], [3.996, 7.064, 6.994], [5.994, 8.477, 6.994], [5.994, 9.889, 4.996], [3.996, 5.651, 8.993], [3.996, 7.064, 10.991], [5.994, 8.477, 10.991], [5.994, 9.889, 8.993], [3.996, 5.651, 12.99], [3.996, 7.064, 14.988], [5.994, 8.477, 14.988], [5.994, 9.889, 12.99], [7.99, 0.002, 16.991], [0.0, 1.413, 18.996], [1.999, 2.827, 18.996], [1.999, 4.236, 16.99], [7.99, 0.005, 21.0], [0.002, 1.412, 23.005], [1.998, 2.83, 23.004], [1.995, 4.237, 21.0], [0.001, 5.651, 16.989], [7.991, 7.063, 18.996], [1.999, 8.478, 18.996], [1.999, 9.888, 16.989], [0.001, 5.655, 21.002], [0.0, 7.065, 23.005], [1.999, 8.478, 23.005], [1.995, 9.888, 21.001], [3.998, 11.301, 16.991], [3.995, 1.412, 18.993], [5.993, 2.823, 18.995], [5.993, 4.237, 16.992], [3.997, 0.002, 21.0], [3.993, 1.411, 23.008], [5.992, 2.826, 23.004], [5.997, 4.237, 20.998], [3.995, 5.649, 16.988], [3.997, 7.062, 18.993], [5.993, 8.478, 18.996], [5.994, 9.886, 16.99], [3.996, 5.651, 21.002], [3.996, 7.064, 23.008], [5.993, 8.478, 23.005], [5.996, 9.887, 21.0], [7.99, 0.002, 25.011], [0.0, 1.413, 27.016], [1.999, 2.827, 27.016], [1.999, 4.236, 25.011], [7.99, 0.005, 29.02], [0.002, 1.412, 31.025], [1.998, 2.83, 31.025], [1.995, 4.237, 29.02], [0.001, 5.651, 25.009], [7.991, 7.063, 27.016], [1.999, 8.478, 27.017], [1.999, 9.888, 25.01], [0.001, 5.655, 29.023], [0.0, 7.065, 31.026], [1.999, 8.478, 31.025], [1.995, 9.888, 29.022], [3.998, 11.301, 25.012], [3.995, 1.412, 27.013], [5.993, 2.823, 27.016], [5.993, 4.237, 25.013], [3.997, 0.002, 29.021], [3.993, 1.411, 31.028], [5.992, 2.826, 31.024], [5.997, 4.237, 29.018], [3.995, 5.649, 25.009], [3.997, 7.062, 27.013], [5.993, 8.478, 27.017], [5.994, 9.886, 25.011], [3.996, 5.651, 29.022], [3.996, 7.064, 31.028], [5.993, 8.478, 31.025], [5.996, 9.887, 29.021]]}, "superlattice_after_relaxing": {"cell_A": [[7.992, 0.0, 0.0], [0.0, 11.302, 0.0], [0.0, 0.0, 32.029]], "symbols": ["Ge", "Ge", "Ge", "Ge", "Ge", "Ge", "Ge", "Ge", "Ge", "Ge", "Ge", "Ge", "Ge", "Ge", "Ge", "Ge", "Ge", "Ge", "Ge", "Ge", "Ge", "Ge", "Ge", "Ge", "Ge", "Ge", "Ge", "Ge", "Ge", "Ge", "Ge", "Ge", "Ge", "Ge", "Ge", "Ge", "Ge", "Ge", "Ge", "Ge", "Ge", "Ge", "Ge", "Ge", "Ge", "Ge", "Ge", "Ge", "Ge", "Ge", "Ge", "Ge", "Ge", "Ge", "Ge", "Ge", "Ge", "Ge", "Ge", "Ge", "Ge", "Ge", "Ge", "Ge", "Al", "As", "Al", "As", "Al", "As", "Al", "As", "Al", "As", "Al", "As", "Al", "As", "Al", "As", "Al", "As", "Al", "As", "Ga", "As", "Ga", "As", "Al", "As", "Al", "As", "Ga", "As", "Al", "As", "Al", "As", "Al", "As", "Al", "As", "Al", "As", "Al", "As", "Al", "As", "Al", "As", "Al", "As", "Al", "As", "Al", "As", "Ga", "As", "Ga", "As", "Al", "As", "Al", "As", "Ga", "As", "Al", "As"], "positions_A": [[0.0, 0.023, 1.04], [0.003, 1.51, 2.988], [1.998, 2.927, 3.003], [2.0, 4.26, 0.958], [0.001, 0.086, 4.985], [0.001, 1.497, 6.987], [1.998, 2.911, 7.003], [1.998, 4.324, 5.006], [0.0, 0.086, 8.987], [-0.0, 1.498, 10.984], [1.998, 2.912, 11.004], [1.998, 4.323, 9.003], [-0.0, 0.1, 12.986], [-0.0, 1.436, 15.029], [1.997, 2.846, 14.943], [1.998, 4.338, 12.999], [0.005, 5.673, 1.039], [-0.001, 7.163, 2.989], [1.999, 8.577, 2.999], [2.0, 9.916, 0.956], [0.0, 5.738, 4.985], [0.0, 7.148, 6.988], [1.998, 8.562, 7.002], [1.998, 9.972, 5.004], [0.0, 5.736, 8.987], [-0.0, 7.149, 10.984], [1.998, 8.563, 11.004], [1.998, 9.974, 9.002], [-0.0, 5.751, 12.986], [-0.0, 7.087, 15.029], [1.997, 8.497, 14.943], [1.998, 9.989, 12.999], [3.997, 0.024, 1.038], [3.994, 1.51, 2.987], [5.994, 2.919, 3.004], [5.993, 4.268, 0.969], [3.996, 0.085, 4.985], [3.996, 1.497, 6.987], [5.994, 2.91, 7.002], [5.994, 4.324, 5.004], [3.996, 0.086, 8.987], [3.996, 1.498, 10.984], [5.994, 2.912, 11.003], [5.994, 4.322, 9.002], [3.996, 0.1, 12.986], [3.996, 1.438, 15.029], [5.994, 2.846, 14.943], [5.994, 4.338, 12.999], [3.992, 5.675, 1.037], [3.998, 7.163, 2.988], [5.994, 8.578, 3.001], [5.993, 9.915, 0.958], [3.996, 5.737, 4.985], [3.996, 7.148, 6.987], [5.994, 8.562, 7.003], [5.994, 9.974, 5.005], [3.996, 5.736, 8.987], [3.996, 7.149, 10.984], [5.994, 8.563, 11.004], [5.994, 9.974, 9.003], [3.996, 5.751, 12.986], [3.995, 7.089, 15.029], [5.994, 8.497, 14.942], [5.994, 9.989, 12.999], [7.991, -0.042, 16.996], [-0.0, 1.329, 19.026], [1.999, 2.736, 19.004], [1.998, 4.181, 17.015], [7.99, -0.076, 21.019], [0.003, 1.334, 23.016], [1.998, 2.752, 23.0], [1.995, 4.158, 20.998], [-0.0, 5.609, 16.996], [7.991, 6.98, 19.026], [1.998, 8.386, 19.004], [1.997, 9.831, 17.015], [0.001, 5.576, 21.021], [0.0, 6.987, 23.016], [1.999, 8.399, 23.0], [1.994, 9.809, 20.999], [3.995, 11.257, 16.994], [3.995, 1.327, 19.021], [5.992, 2.734, 19.004], [5.993, 4.181, 17.016], [3.997, -0.078, 21.02], [3.992, 1.335, 23.019], [5.992, 2.749, 22.999], [5.997, 4.16, 20.996], [3.995, 5.607, 16.994], [3.996, 6.978, 19.021], [5.992, 8.386, 19.003], [5.993, 9.832, 17.015], [3.996, 5.571, 21.02], [3.996, 6.988, 23.018], [5.993, 8.399, 23.0], [5.997, 9.808, 20.998], [7.99, -0.077, 25.015], [-0.0, 1.334, 27.018], [1.998, 2.744, 26.996], [1.998, 4.159, 24.999], [7.988, -0.085, 29.014], [-0.004, 1.362, 31.001], [1.998, 2.784, 31.019], [1.994, 4.15, 28.989], [0.0, 5.572, 25.012], [7.991, 6.984, 27.016], [1.999, 8.396, 26.996], [1.998, 9.811, 24.998], [-0.001, 5.562, 29.012], [0.001, 7.01, 30.997], [1.999, 8.436, 31.018], [1.994, 9.805, 28.99], [3.998, 11.221, 25.014], [3.996, 1.334, 27.012], [5.993, 2.743, 27.0], [5.994, 4.159, 25.004], [3.998, -0.087, 29.015], [4.0, 1.363, 31.001], [5.993, 2.804, 31.051], [5.998, 4.148, 28.995], [3.996, 5.569, 25.011], [3.996, 6.984, 27.011], [5.993, 8.395, 26.996], [5.994, 9.809, 24.999], [3.999, 5.557, 29.011], [3.996, 7.01, 30.996], [5.994, 8.435, 31.02], [5.997, 9.801, 28.989]]}, "run_times": ["r²SCAN+rVV10 relaxation of a strained layer in VASP, 2 runs (4 to 32 atoms): 121 to 404 s each on 16 vCPUs (AMD EPYC, Intel Xeon).", "r²SCAN and HSE06 levels of a strained layer in VASP, 2 runs (4 to 32 atoms): 413 to 762 s each on 16 vCPUs (AMD EPYC).", "r²SCAN levels of a strained layer, without and with spin–orbit coupling, in VASP, 2 runs (4 to 32 atoms): 45 to 415 s each on 16 vCPUs (AMD EPYC, Intel Xeon).", "r²SCAN relaxation of the superlattice in VASP (128 atoms): 1,609 s on 60 vCPUs (AMD EPYC)."]}